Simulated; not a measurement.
{"material": "amorphous Mg₀.₅Si₀.₅O₀.₉₁N₀.₃₉ on GaN", "family": "amorphous insulators on GaN and silicon carbide", "design": {"channel": "GaN", "host": "Mg", "guest": "Si", "share": 0.5, "nitrogen": 0.3}, "what": "one periodic stack of amorphous Mg₀.₅Si₀.₅O₀.₉₁N₀.₃₉ and GaN(0001), with two interfaces", "formula": "Ga120Mg30H18N146O60Si30", "method": "Quenched from the melt with the learned potential PET-MAD, and partly relaxed in r²SCAN with the channel's inner planes held. The barriers use this stack's line-up, HSE06 edges for the channel, and dielectric-dependent PBE0 edges for the vibrating glass. The channel is two mirrored halves, whose backs are capped with hydrogen and face each other across a gap.", "check_against_measurements": {"summary": "Barriers for holes were compared with 18 photoemission values from three groups, mostly of simple oxides on GaN. A change of insulator within one group's values was 0.63 eV off, against 1.03 eV for predicting no change, but among the metal oxides alone it was hardly better than predicting no change. Barriers for electrons failed the same check (1.6 eV off, no better than no change), and oxynitrides, the interface's own dipole and the other properties are unchecked.", "properties": {"barrier for holes": {"bar": "missed, with an error in a change of 0.63 eV, where 0.5 was allowed and predicting no change gives 1.03", "least_change_taken_as_resolved": "0.65 eV"}}, "failed": {"barrier for electrons": "an error in a change of 1.63 eV, against a bar of 0.50 and 1.60 for predicting no change"}}, "known_limit": "Against 12 measured cases on GaN and SiC, ten of this method's conduction edges were within about 0.8 eV, as often high as low. MgO's was about 3 eV too low, and that of an oxide of Al and Ti 1.5 eV too high. So a change in the barrier for electrons between insulators was no better than predicting none.", "caveats": ["By our own rule, a cell is partly crystallised if its cations' strongest Bragg peak is over half a perfect crystal's. Glassy ones have 0.15 to 0.4 of it, and some lie between.", "The hybrid's gaps of these glasses can miss those of real films by about 2 eV either way. Silica's is 9.9 eV against a measured 8.9 (Afanas'ev and Stesmans, 2000), and MgO's barriers on GaN are 2.3 eV for holes and 0.1 for electrons, against a measured 1.2 and 2.8 (Supardan and colleagues, 2019)."], "why_null": "On GaN, this method put the conduction edge about 3 eV too low for MgO, and 1.5 eV too high for an oxide of Al and Ti, so it gives no barrier for electrons for insulators like those.", "against_photoemission": "This very pair wasn't compared. In the check's MgO on GaN, the insulator's conduction edge over the channel's valence edge is 2.91 eV below one group's measured value, and the barrier for holes is 1.12 eV above one group's measured value. In the check's SiO₂ on GaN, the barrier for holes is within 0.1 eV of the median of 2 series of measurements (whose values span 1.2 eV). Nitrogen moves the valence edge, and this design may miss by another amount.", "quench_ps": 13.8, "partly_crystallised": false, "strongest_bragg_peak_of_the_cations": 0.175, "barriers_ev": {"electrons": null, "holes": 0.783}, "r2scan_gap_at_one_k_point_ev": 1.269, "largest_force_left_ev_angstrom": 0.05, "structure_from_learned_potential": {"lattice_angstrom": [[9.567, 5.524, 0.0], [-9.567, 5.524, 0.0], [0.0, 0.0, 48.016]], "sites_fractional": [["Ga", 0.9977, 0.493, 0.5848], ["Ga", 0.1555, 0.8288, 0.5856], ["Ga", 0.9993, 0.9986, 0.5857], ["Ga", 0.1684, 0.3332, 0.5858], ["Ga", 0.3326, 0.6642, 0.5836], ["Ga", 0.3386, 0.1671, 0.5842], ["Ga", 0.4953, 0.49, 0.5849], ["Ga", 0.6619, 0.8286, 0.582], ["Ga", 0.4974, 0.9923, 0.5867], ["Ga", 0.6712, 0.3317, 0.5846], ["Ga", 0.827, 0.6665, 0.5811], ["Ga", 0.8317, 0.164, 0.5844], ["N", 0.1642, 0.6652, 0.5724], ["N", 0.3279, 0.9935, 0.5728], ["N", 0.1704, 0.1673, 0.5718], ["N", 0.3337, 0.4978, 0.5714], ["N", 0.4971, 0.8292, 0.57], ["N", 0.504, 0.3314, 0.5702], ["N", 0.6585, 0.6608, 0.5699], ["N", 0.83, 0.9969, 0.5716], ["N", 0.6631, 0.1608, 0.5716], ["N", 0.8342, 0.5009, 0.5706], ["N", 0.9954, 0.8319, 0.57], ["N", 0.9999, 0.3286, 0.5706], ["Ga", 0.1661, 0.6667, 0.5309], ["Ga", 0.3327, 0.999, 0.5312], ["Ga", 0.1675, 0.1672, 0.531], ["Ga", 0.3334, 0.4993, 0.5305], ["Ga", 0.4994, 0.8333, 0.5298], ["Ga", 0.5008, 0.3333, 0.5301], ["Ga", 0.6649, 0.6654, 0.5295], ["Ga", 0.8336, 0.0002, 0.5304], ["Ga", 0.666, 0.1656, 0.5308], ["Ga", 0.8334, 0.4995, 0.5301], ["Ga", 0.0003, 0.834, 0.5299], ["Ga", 0.0004, 0.3327, 0.5303], ["N", 0.0, 0.5, 0.5169], ["N", 0.1667, 0.8333, 0.5169], ["N", 0.0, 0.0, 0.5169], ["N", 0.1667, 0.3333, 0.5169], ["N", 0.3333, 0.6667, 0.5169], ["N", 0.3333, 0.1667, 0.5169], ["N", 0.5, 0.5, 0.5169], ["N", 0.6667, 0.8333, 0.5169], ["N", 0.5, 0.0, 0.5169], ["N", 0.6667, 0.3333, 0.5169], ["N", 0.8333, 0.6667, 0.5169], ["N", 0.8333, 0.1667, 0.5169], ["Ga", 0.0, 0.5, 0.4762], ["Ga", 0.1667, 0.8333, 0.4762], ["Ga", 0.0, 0.0, 0.4762], ["Ga", 0.1667, 0.3333, 0.4762], ["Ga", 0.3333, 0.6667, 0.4762], ["Ga", 0.3333, 0.1667, 0.4762], ["Ga", 0.5, 0.5, 0.4762], ["Ga", 0.6667, 0.8333, 0.4762], ["Ga", 0.5, 0.0, 0.4762], ["Ga", 0.6667, 0.3333, 0.4762], ["Ga", 0.8333, 0.6667, 0.4762], ["Ga", 0.8333, 0.1667, 0.4762], ["N", 0.1667, 0.6667, 0.4628], ["N", 0.3333, 1.0, 0.4628], ["N", 0.1667, 0.1667, 0.4628], ["N", 0.3333, 0.5, 0.4628], ["N", 0.5, 0.8333, 0.4628], ["N", 0.5, 0.3333, 0.4628], ["N", 0.6667, 0.6667, 0.4628], ["N", 0.8333, 1.0, 0.4628], ["N", 0.6667, 0.1667, 0.4628], ["N", 0.8333, 0.5, 0.4628], ["N", 0.0, 0.8333, 0.4628], ["N", 1.0, 0.3333, 0.4628], ["Ga", 0.1667, 0.6667, 0.4221], ["Ga", 0.3333, 1.0, 0.4221], ["Ga", 0.1667, 0.1667, 0.4221], ["Ga", 0.3333, 0.5, 0.4221], ["Ga", 0.5, 0.8333, 0.4221], ["Ga", 0.5, 0.3333, 0.4221], ["Ga", 0.6667, 0.6667, 0.4221], ["Ga", 0.8333, 1.0, 0.4221], ["Ga", 0.6667, 0.1667, 0.4221], ["Ga", 0.8333, 0.5, 0.4221], ["Ga", 0.0, 0.8333, 0.4221], ["Ga", 1.0, 0.3333, 0.4221], ["N", 0.0, 0.5, 0.4087], ["N", 0.1667, 0.8333, 0.4087], ["N", 0.0, 0.0, 0.4087], ["N", 0.1667, 0.3333, 0.4087], ["N", 0.3333, 0.6667, 0.4087], ["N", 0.3333, 0.1667, 0.4087], ["N", 0.5, 0.5, 0.4087], ["N", 0.6667, 0.8333, 0.4087], ["N", 0.5, 0.0, 0.4087], ["N", 0.6667, 0.3333, 0.4087], ["N", 0.8333, 0.6667, 0.4087], ["N", 0.8333, 0.1667, 0.4087], ["Ga", 0.0, 0.5, 0.368], ["Ga", 0.1667, 0.8333, 0.368], ["Ga", 0.0, 0.0, 0.368], ["Ga", 0.1667, 0.3333, 0.368], ["Ga", 0.3333, 0.6667, 0.368], ["Ga", 0.3333, 0.1667, 0.368], ["Ga", 0.5, 0.5, 0.368], ["Ga", 0.6667, 0.8333, 0.368], ["Ga", 0.5, 0.0, 0.368], ["Ga", 0.6667, 0.3333, 0.368], ["Ga", 0.8333, 0.6667, 0.368], ["Ga", 0.8333, 0.1667, 0.368], ["N", 0.1667, 0.6667, 0.3546], ["N", 0.3333, 1.0, 0.3546], ["N", 0.1667, 0.1667, 0.3546], ["N", 0.3333, 0.5, 0.3546], ["N", 0.5, 0.8333, 0.3546], ["N", 0.5, 0.3333, 0.3546], ["N", 0.6667, 0.6667, 0.3546], ["N", 0.8333, 1.0, 0.3546], ["N", 0.6667, 0.1667, 0.3546], ["N", 0.8333, 0.5, 0.3546], ["N", 0.0, 0.8333, 0.3546], ["N", 1.0, 0.3333, 0.3546], ["H", 0.3333, 1.0, 0.3334], ["H", 0.1667, 0.1667, 0.3334], ["H", 0.3333, 0.5, 0.3334], ["H", 0.5, 0.8333, 0.3334], ["H", 0.6667, 0.6667, 0.3334], ["H", 0.6667, 0.1667, 0.3334], ["H", 0.8333, 0.5, 0.3334], ["H", 0.0, 0.8333, 0.3334], ["H", 1.0, 0.3333, 0.3334], ["Ga", 0.0068, 0.5069, 0.9993], ["Ga", 0.1755, 0.8408, 0.9994], ["Ga", 0.9998, 0.0048, 0.9967], ["Ga", 0.1716, 0.3391, 0.0026], ["Ga", 0.3368, 0.6693, 0.0018], ["Ga", 0.3354, 0.1696, 0.0064], ["Ga", 0.5044, 0.5064, 0.9979], ["Ga", 0.6701, 0.8355, 0.001], ["Ga", 0.502, 0.9987, 0.0011], ["Ga", 0.6733, 0.3352, 0.9986], ["Ga", 0.8462, 0.6749, 0.9988], ["Ga", 0.8358, 0.1673, 0.0021], ["N", 0.1717, 0.6719, 0.0141], ["N", 0.3378, 0.0046, 0.0143], ["N", 0.1679, 0.1681, 0.0134], ["N", 0.3409, 0.5032, 0.0145], ["N", 0.5048, 0.8363, 0.0148], ["N", 0.5053, 0.3384, 0.011], ["N", 0.6744, 0.6676, 0.0125], ["N", 0.8345, 0.0014, 0.0142], ["N", 0.6691, 0.1693, 0.0138], ["N", 0.8356, 0.5028, 0.0123], ["N", 0.0083, 0.8429, 0.0128], ["N", 0.001, 0.3374, 0.0133], ["Ga", 0.1672, 0.6672, 0.0542], ["Ga", 0.3333, 0.9984, 0.0551], ["Ga", 0.1644, 0.1656, 0.0546], ["Ga", 0.3352, 0.5011, 0.0545], ["Ga", 0.501, 0.8337, 0.0547], ["Ga", 0.5028, 0.3363, 0.0541], ["Ga", 0.6683, 0.6668, 0.0535], ["Ga", 0.8335, 0.9996, 0.0543], ["Ga", 0.6669, 0.167, 0.0542], ["Ga", 0.834, 0.5009, 0.0534], ["Ga", 0.0011, 0.835, 0.0533], ["Ga", 0.9996, 0.3344, 0.0543], ["N", 0.0, 0.5, 0.0674], ["N", 0.1667, 0.8333, 0.0674], ["N", 0.0, 0.0, 0.0674], ["N", 0.1667, 0.3333, 0.0674], ["N", 0.3333, 0.6667, 0.0674], ["N", 0.3333, 0.1667, 0.0674], ["N", 0.5, 0.5, 0.0674], ["N", 0.6667, 0.8333, 0.0674], ["N", 0.5, 0.0, 0.0674], ["N", 0.6667, 0.3333, 0.0674], ["N", 0.8333, 0.6667, 0.0674], ["N", 0.8333, 0.1667, 0.0674], ["Ga", 0.0, 0.5, 0.1082], ["Ga", 0.1667, 0.8333, 0.1082], ["Ga", 0.0, 0.0, 0.1082], ["Ga", 0.1667, 0.3333, 0.1082], ["Ga", 0.3333, 0.6667, 0.1082], ["Ga", 0.3333, 0.1667, 0.1082], ["Ga", 0.5, 0.5, 0.1082], ["Ga", 0.6667, 0.8333, 0.1082], ["Ga", 0.5, 0.0, 0.1082], ["Ga", 0.6667, 0.3333, 0.1082], ["Ga", 0.8333, 0.6667, 0.1082], ["Ga", 0.8333, 0.1667, 0.1082], ["N", 0.1667, 0.6667, 0.1215], ["N", 0.3333, 1.0, 0.1215], ["N", 0.1667, 0.1667, 0.1215], ["N", 0.3333, 0.5, 0.1215], ["N", 0.5, 0.8333, 0.1215], ["N", 0.5, 0.3333, 0.1215], ["N", 0.6667, 0.6667, 0.1215], ["N", 0.8333, 1.0, 0.1215], ["N", 0.6667, 0.1667, 0.1215], ["N", 0.8333, 0.5, 0.1215], ["N", 0.0, 0.8333, 0.1215], ["N", 1.0, 0.3333, 0.1215], ["Ga", 0.1667, 0.6667, 0.1623], ["Ga", 0.3333, 1.0, 0.1623], ["Ga", 0.1667, 0.1667, 0.1623], ["Ga", 0.3333, 0.5, 0.1623], ["Ga", 0.5, 0.8333, 0.1623], ["Ga", 0.5, 0.3333, 0.1623], ["Ga", 0.6667, 0.6667, 0.1623], ["Ga", 0.8333, 1.0, 0.1623], ["Ga", 0.6667, 0.1667, 0.1623], ["Ga", 0.8333, 0.5, 0.1623], ["Ga", 0.0, 0.8333, 0.1623], ["Ga", 1.0, 0.3333, 0.1623], ["N", 0.0, 0.5, 0.1756], ["N", 0.1667, 0.8333, 0.1756], ["N", 0.0, 0.0, 0.1756], ["N", 0.1667, 0.3333, 0.1756], ["N", 0.3333, 0.6667, 0.1756], ["N", 0.3333, 0.1667, 0.1756], ["N", 0.5, 0.5, 0.1756], ["N", 0.6667, 0.8333, 0.1756], ["N", 0.5, 0.0, 0.1756], ["N", 0.6667, 0.3333, 0.1756], ["N", 0.8333, 0.6667, 0.1756], ["N", 0.8333, 0.1667, 0.1756], ["Ga", 0.0, 0.5, 0.2164], ["Ga", 0.1667, 0.8333, 0.2164], ["Ga", 0.0, 0.0, 0.2164], ["Ga", 0.1667, 0.3333, 0.2164], ["Ga", 0.3333, 0.6667, 0.2164], ["Ga", 0.3333, 0.1667, 0.2164], ["Ga", 0.5, 0.5, 0.2164], ["Ga", 0.6667, 0.8333, 0.2164], ["Ga", 0.5, 0.0, 0.2164], ["Ga", 0.6667, 0.3333, 0.2164], ["Ga", 0.8333, 0.6667, 0.2164], ["Ga", 0.8333, 0.1667, 0.2164], ["N", 0.1667, 0.6667, 0.2297], ["N", 0.3333, 1.0, 0.2297], ["N", 0.1667, 0.1667, 0.2297], ["N", 0.3333, 0.5, 0.2297], ["N", 0.5, 0.8333, 0.2297], ["N", 0.5, 0.3333, 0.2297], ["N", 0.6667, 0.6667, 0.2297], ["N", 0.8333, 1.0, 0.2297], ["N", 0.6667, 0.1667, 0.2297], ["N", 0.8333, 0.5, 0.2297], ["N", 0.0, 0.8333, 0.2297], ["N", 1.0, 0.3333, 0.2297], ["H", 0.3333, 1.0, 0.2509], ["H", 0.1667, 0.1667, 0.2509], ["H", 0.3333, 0.5, 0.2509], ["H", 0.5, 0.8333, 0.2509], ["H", 0.6667, 0.6667, 0.2509], ["H", 0.6667, 0.1667, 0.2509], ["H", 0.8333, 0.5, 0.2509], ["H", 0.0, 0.8333, 0.2509], ["H", 1.0, 0.3333, 0.2509], ["O", 0.8936, 0.8033, 0.9018], ["O", 0.9396, 0.4635, 0.721], ["O", 0.2889, 0.032, 0.8125], ["O", 0.136, 0.5072, 0.682], ["O", 0.1265, 0.3631, 0.8533], ["N", 0.4872, 0.8007, 0.6715], ["Mg", 0.4634, 0.4725, 0.6721], ["Mg", 0.2851, 0.9153, 0.7271], ["Mg", 0.5827, 0.9785, 0.7524], ["O", 0.6556, 0.1424, 0.9175], ["O", 0.2938, 0.3159, 0.7714], ["O", 0.0841, 0.7972, 0.7153], ["N", 0.9275, 0.5896, 0.6756], ["Mg", 0.4452, 0.4002, 0.7406], ["N", 0.9753, 0.4628, 0.834], ["Si", 0.0419, 0.6973, 0.9499], ["O", 0.341, 0.6609, 0.6236], ["Mg", 0.5836, 0.9268, 0.9132], ["O", 0.371, 0.6785, 0.9648], ["Mg", 0.255, 0.5987, 0.8376], ["O", 0.4388, 0.0529, 0.7576], ["N", 0.4957, 0.6901, 0.9152], ["Mg", 0.7226, 0.4447, 0.6983], ["O", 0.3733, 0.4737, 0.7072], ["O", 0.8477, 0.9157, 0.8548], ["Mg", 0.362, 0.2335, 0.801], ["N", 0.3214, 0.5663, 0.7669], ["O", 0.8896, 0.6188, 0.8664], ["Si", 0.35, 0.9563, 0.942], ["O", 0.0218, 0.2286, 0.9226], ["Si", 0.4616, 0.1959, 0.6974], ["O", 0.8036, 0.151, 0.9618], ["N", 0.5244, 0.478, 0.6255], ["O", 0.0827, 0.3397, 0.7457], ["Si", 0.3405, 0.2026, 0.909], ["N", 0.6894, 0.3771, 0.8419], ["Mg", 0.9361, 0.6243, 0.6354], ["O", 0.8562, 0.7862, 0.7608], ["Mg", 0.0263, 0.1806, 0.6392], ["O", 0.511, 0.5351, 0.9587], ["Si", 0.5403, 0.3309, 0.6361], ["N", 0.8561, 0.3155, 0.6726], ["Mg", 0.7486, 0.8449, 0.6847], ["Si", 0.5692, 0.2164, 0.7553], ["Mg", 0.715, 0.4619, 0.7986], ["O", 0.6105, 0.556, 0.8633], ["Si", 0.4575, 0.5115, 0.8489], ["O", 0.4096, 0.1919, 0.6213], ["O", 0.3716, 0.4898, 0.8781], ["Si", 0.1801, 0.3391, 0.934], ["Si", 0.1355, 0.9506, 0.8284], ["Mg", 0.1609, 0.3736, 0.7064], ["N", 0.4838, 0.9489, 0.6245], ["Si", 0.5455, 0.9525, 0.6894], ["N", 0.9966, 0.0033, 0.6237], ["N", 0.502, 0.3041, 0.8929], ["N", 0.723, 0.0279, 0.692], ["Mg", 0.8336, 0.837, 0.9397], ["O", 0.8466, 0.1904, 0.624], ["Si", 0.3078, 0.7035, 0.7756], ["Mg", 0.5416, 0.5031, 0.9125], ["Mg", 0.0692, 0.4496, 0.8856], ["O", 0.7836, 0.9807, 0.92], ["N", 0.2525, 0.6514, 0.8767], ["Mg", 0.3436, 0.9305, 0.7893], ["O", 0.7279, 0.6622, 0.8081], ["O", 0.4852, 0.065, 0.6831], ["Mg", 0.025, 0.9658, 0.8787], ["O", 0.1454, 0.8914, 0.8596], ["Si", 0.8498, 0.4504, 0.8562], ["Si", 0.014, 0.333, 0.8281], ["Mg", 0.1683, 0.5088, 0.6402], ["N", 0.9684, 0.0198, 0.9598], ["Mg", 0.5186, 0.6412, 0.788], ["Mg", 0.9735, 0.6421, 0.7433], ["Si", 0.0551, 0.9199, 0.6432], ["O", 0.7055, 0.1918, 0.7574], ["N", 0.0927, 0.0797, 0.8332], ["N", 0.6915, 0.3369, 0.6254], ["Mg", 0.7879, 0.7151, 0.8486], ["O", 0.2082, 0.4779, 0.9164], ["O", 0.2369, 0.7017, 0.8066], ["Si", 0.651, 0.647, 0.6337], ["Si", 0.9208, 0.0285, 0.8295], ["Mg", 0.0316, 0.631, 0.806], ["Si", 0.6543, 0.151, 0.9507], ["Si", 0.838, 0.3285, 0.6357], ["Si", 0.9784, 0.4795, 0.6877], ["O", 0.7413, 0.5357, 0.9143], ["Mg", 0.1198, 0.052, 0.691], ["O", 0.3745, 0.8946, 0.9132], ["O", 0.2068, 0.0176, 0.6583], ["N", 0.0258, 0.1869, 0.6847], ["O", 0.6531, 0.8029, 0.9624], ["O", 0.8972, 0.1658, 0.829], ["Si", 0.8679, 0.8015, 0.7944], ["O", 0.4657, 0.8842, 0.7198], ["Si", 0.3412, 0.6016, 0.8972], ["N", 0.8048, 0.6376, 0.7168], ["O", 0.342, 0.098, 0.9328], ["O", 0.7998, 0.6758, 0.6206], ["N", 0.5191, 0.3224, 0.6718], ["Si", 0.1996, 0.3935, 0.7703], ["O", 0.0328, 0.6815, 0.9149], ["O", 0.5966, 0.5733, 0.7578], ["Mg", 0.905, 0.3547, 0.7552], ["O", 0.6135, 0.772, 0.622], ["O", 0.5507, 0.3009, 0.7815], ["Si", 0.4779, 0.8044, 0.6364], ["N", 0.5014, 0.0125, 0.9622], ["O", 0.1027, 0.3687, 0.7988], ["O", 0.0191, 0.5519, 0.9623], ["N", 0.9823, 0.4776, 0.624], ["Si", 0.8677, 0.1722, 0.6842], ["O", 0.8503, 0.9393, 0.8007], ["O", 0.6774, 0.3036, 0.96], ["O", 0.4723, 0.8334, 0.7804], ["O", 0.869, 0.3943, 0.8865], ["Si", 0.5529, 0.3642, 0.8594], ["O", 0.1738, 0.3606, 0.966], ["Si", 0.5007, 0.6766, 0.9506], ["Mg", 0.3749, 0.0252, 0.6441], ["O", 0.3141, 0.3182, 0.9265], ["O", 0.3021, 0.1069, 0.7098], ["Mg", 0.4541, 0.6873, 0.7106], ["O", 0.2266, 0.7714, 0.7586], ["N", 0.5634, 0.2942, 0.7249], ["N", 0.9481, 0.8586, 0.6741], ["O", 0.641, 0.6541, 0.667], ["O", 0.093, 0.8104, 0.6245], ["Si", 0.9458, 0.73, 0.6943], ["Mg", 0.6972, 0.3356, 0.9104], ["Mg", 0.2175, 0.248, 0.8565], ["N", 0.4161, 0.3469, 0.8384], ["N", 0.1961, 0.8427, 0.9596], ["N", 0.0085, 0.8083, 0.8101], ["O", 0.4384, 0.6089, 0.827], ["Mg", 0.2205, 0.8066, 0.8858], ["O", 0.9038, 0.7115, 0.9604], ["O", 0.1741, 0.35, 0.624], ["Si", 0.7247, 0.6915, 0.7388], ["Si", 0.8836, 0.6534, 0.9001], ["Si", 0.8987, 0.0947, 0.9407], ["O", 0.8963, 0.5163, 0.7766], ["O", 0.2051, 0.1331, 0.889], ["O", 0.6583, 0.7768, 0.7233]]}, "structure_after_r2scan": {"lattice_angstrom": [[9.567, 5.524, 0.0], [-9.567, 5.524, 0.0], [0.0, 0.0, 48.016]], "sites_fractional": [["Ga", 0.9959, 0.4925, 0.5849], ["Ga", 0.1543, 0.8286, 0.5856], ["Ga", 0.998, 0.9984, 0.5856], ["Ga", 0.1663, 0.3323, 0.5859], ["Ga", 0.3309, 0.6634, 0.5836], ["Ga", 0.3374, 0.1668, 0.584], ["Ga", 0.4941, 0.4895, 0.5848], ["Ga", 0.6602, 0.8281, 0.5823], ["Ga", 0.4955, 0.9915, 0.5866], ["Ga", 0.6694, 0.3311, 0.5846], ["Ga", 0.8256, 0.6664, 0.5813], ["Ga", 0.8302, 0.1638, 0.5845], ["N", 0.1629, 0.6649, 0.5724], ["N", 0.3266, 0.9933, 0.5725], ["N", 0.1695, 0.1673, 0.5718], ["N", 0.3323, 0.4971, 0.5714], ["N", 0.4958, 0.8283, 0.5699], ["N", 0.503, 0.3312, 0.5701], ["N", 0.6572, 0.6608, 0.5699], ["N", 0.8282, 0.9965, 0.5716], ["N", 0.662, 0.1608, 0.5715], ["N", 0.8325, 0.5007, 0.5707], ["N", 0.994, 0.8314, 0.57], ["N", 0.9984, 0.3283, 0.5705], ["Ga", 0.1658, 0.6667, 0.531], ["Ga", 0.3325, 0.9989, 0.5312], ["Ga", 0.1674, 0.1674, 0.531], ["Ga", 0.3331, 0.4991, 0.5306], ["Ga", 0.4993, 0.8332, 0.5299], ["Ga", 0.5008, 0.3334, 0.5301], ["Ga", 0.6648, 0.6656, 0.5296], ["Ga", 0.8332, 0.0002, 0.5306], ["Ga", 0.6658, 0.1655, 0.5308], ["Ga", 0.8333, 0.4996, 0.5302], ["Ga", 0.0001, 0.834, 0.53], ["Ga", 0.0002, 0.3326, 0.5304], ["N", 0.0, 0.5, 0.5169], ["N", 0.1667, 0.8333, 0.5169], ["N", 0.0, 0.0, 0.5169], ["N", 0.1667, 0.3333, 0.5169], ["N", 0.3333, 0.6667, 0.5169], ["N", 0.3333, 0.1667, 0.5169], ["N", 0.5, 0.5, 0.5169], ["N", 0.6667, 0.8333, 0.5169], ["N", 0.5, 0.0, 0.5169], ["N", 0.6667, 0.3333, 0.5169], ["N", 0.8333, 0.6667, 0.5169], ["N", 0.8333, 0.1667, 0.5169], ["Ga", 0.0, 0.5, 0.4762], ["Ga", 0.1667, 0.8333, 0.4762], ["Ga", 0.0, 0.0, 0.4762], ["Ga", 0.1667, 0.3333, 0.4762], ["Ga", 0.3333, 0.6667, 0.4762], ["Ga", 0.3333, 0.1667, 0.4762], ["Ga", 0.5, 0.5, 0.4762], ["Ga", 0.6667, 0.8333, 0.4762], ["Ga", 0.5, 0.0, 0.4762], ["Ga", 0.6667, 0.3333, 0.4762], ["Ga", 0.8333, 0.6667, 0.4762], ["Ga", 0.8333, 0.1667, 0.4762], ["N", 0.1667, 0.6667, 0.4628], ["N", 0.3333, 1.0, 0.4628], ["N", 0.1667, 0.1667, 0.4628], ["N", 0.3333, 0.5, 0.4628], ["N", 0.5, 0.8333, 0.4628], ["N", 0.5, 0.3333, 0.4628], ["N", 0.6667, 0.6667, 0.4628], ["N", 0.8333, 1.0, 0.4628], ["N", 0.6667, 0.1667, 0.4628], ["N", 0.8333, 0.5, 0.4628], ["N", 0.0, 0.8333, 0.4628], ["N", 1.0, 0.3333, 0.4628], ["Ga", 0.1667, 0.6667, 0.4221], ["Ga", 0.3333, 1.0, 0.4221], ["Ga", 0.1667, 0.1667, 0.4221], ["Ga", 0.3333, 0.5, 0.4221], ["Ga", 0.5, 0.8333, 0.4221], ["Ga", 0.5, 0.3333, 0.4221], ["Ga", 0.6667, 0.6667, 0.4221], ["Ga", 0.8333, 1.0, 0.4221], ["Ga", 0.6667, 0.1667, 0.4221], ["Ga", 0.8333, 0.5, 0.4221], ["Ga", 0.0, 0.8333, 0.4221], ["Ga", 1.0, 0.3333, 0.4221], ["N", 0.0, 0.5, 0.4087], ["N", 0.1667, 0.8333, 0.4087], ["N", 0.0, 0.0, 0.4087], ["N", 0.1667, 0.3333, 0.4087], ["N", 0.3333, 0.6667, 0.4087], ["N", 0.3333, 0.1667, 0.4087], ["N", 0.5, 0.5, 0.4087], ["N", 0.6667, 0.8333, 0.4087], ["N", 0.5, 0.0, 0.4087], ["N", 0.6667, 0.3333, 0.4087], ["N", 0.8333, 0.6667, 0.4087], ["N", 0.8333, 0.1667, 0.4087], ["Ga", 0.0, 0.5, 0.368], ["Ga", 0.1667, 0.8333, 0.368], ["Ga", 0.0, 0.0, 0.368], ["Ga", 0.1667, 0.3333, 0.368], ["Ga", 0.3333, 0.6667, 0.368], ["Ga", 0.3333, 0.1667, 0.368], ["Ga", 0.5, 0.5, 0.368], ["Ga", 0.6667, 0.8333, 0.368], ["Ga", 0.5, 0.0, 0.368], ["Ga", 0.6667, 0.3333, 0.368], ["Ga", 0.8333, 0.6667, 0.368], ["Ga", 0.8333, 0.1667, 0.368], ["N", 0.1667, 0.6667, 0.3546], ["N", 0.3333, 1.0, 0.3546], ["N", 0.1667, 0.1667, 0.3546], ["N", 0.3333, 0.5, 0.3546], ["N", 0.5, 0.8333, 0.3546], ["N", 0.5, 0.3333, 0.3546], ["N", 0.6667, 0.6667, 0.3546], ["N", 0.8333, 1.0, 0.3546], ["N", 0.6667, 0.1667, 0.3546], ["N", 0.8333, 0.5, 0.3546], ["N", 0.0, 0.8333, 0.3546], ["N", 1.0, 0.3333, 0.3546], ["H", 0.3333, 1.0, 0.3334], ["H", 0.1667, 0.1667, 0.3334], ["H", 0.3333, 0.5, 0.3334], ["H", 0.5, 0.8333, 0.3334], ["H", 0.6667, 0.6667, 0.3334], ["H", 0.6667, 0.1667, 0.3334], ["H", 0.8333, 0.5, 0.3334], ["H", 0.0, 0.8333, 0.3334], ["H", 1.0, 0.3333, 0.3334], ["Ga", 0.0061, 0.5069, 0.9989], ["Ga", 0.1744, 0.8402, 0.9989], ["Ga", 0.9983, 0.0039, 0.9962], ["Ga", 0.1708, 0.3386, 0.0023], ["Ga", 0.3359, 0.6687, 0.0013], ["Ga", 0.3348, 0.1691, 0.0058], ["Ga", 0.5033, 0.5061, 0.9976], ["Ga", 0.6687, 0.8346, 0.0004], ["Ga", 0.5008, 0.9982, 0.0009], ["Ga", 0.6728, 0.3349, 0.9983], ["Ga", 0.8449, 0.6744, 0.9984], ["Ga", 0.8348, 0.1666, 0.0018], ["N", 0.1711, 0.6715, 0.0138], ["N", 0.3369, 0.0039, 0.0142], ["N", 0.1671, 0.1677, 0.0132], ["N", 0.34, 0.5029, 0.0144], ["N", 0.504, 0.8357, 0.0145], ["N", 0.5049, 0.3382, 0.011], ["N", 0.6738, 0.6675, 0.0123], ["N", 0.833, 0.0007, 0.014], ["N", 0.6684, 0.1689, 0.0137], ["N", 0.8352, 0.5027, 0.0121], ["N", 0.0075, 0.8422, 0.0126], ["N", 0.0001, 0.337, 0.0131], ["Ga", 0.1672, 0.6672, 0.054], ["Ga", 0.3331, 0.9984, 0.0549], ["Ga", 0.1643, 0.1656, 0.0544], ["Ga", 0.3351, 0.5011, 0.0543], ["Ga", 0.5009, 0.8335, 0.0544], ["Ga", 0.5027, 0.3363, 0.0538], ["Ga", 0.6683, 0.6669, 0.0533], ["Ga", 0.8332, 0.9995, 0.0541], ["Ga", 0.6669, 0.1669, 0.0541], ["Ga", 0.8339, 0.501, 0.0532], ["Ga", 0.001, 0.835, 0.0531], ["Ga", 0.9994, 0.3344, 0.054], ["N", 0.0, 0.5, 0.0674], ["N", 0.1667, 0.8333, 0.0674], ["N", 0.0, 0.0, 0.0674], ["N", 0.1667, 0.3333, 0.0674], ["N", 0.3333, 0.6667, 0.0674], ["N", 0.3333, 0.1667, 0.0674], ["N", 0.5, 0.5, 0.0674], ["N", 0.6667, 0.8333, 0.0674], ["N", 0.5, 0.0, 0.0674], ["N", 0.6667, 0.3333, 0.0674], ["N", 0.8333, 0.6667, 0.0674], ["N", 0.8333, 0.1667, 0.0674], ["Ga", 0.0, 0.5, 0.1082], ["Ga", 0.1667, 0.8333, 0.1082], ["Ga", 0.0, 0.0, 0.1082], ["Ga", 0.1667, 0.3333, 0.1082], ["Ga", 0.3333, 0.6667, 0.1082], ["Ga", 0.3333, 0.1667, 0.1082], ["Ga", 0.5, 0.5, 0.1082], ["Ga", 0.6667, 0.8333, 0.1082], ["Ga", 0.5, 0.0, 0.1082], ["Ga", 0.6667, 0.3333, 0.1082], ["Ga", 0.8333, 0.6667, 0.1082], ["Ga", 0.8333, 0.1667, 0.1082], ["N", 0.1667, 0.6667, 0.1215], ["N", 0.3333, 1.0, 0.1215], ["N", 0.1667, 0.1667, 0.1215], ["N", 0.3333, 0.5, 0.1215], ["N", 0.5, 0.8333, 0.1215], ["N", 0.5, 0.3333, 0.1215], ["N", 0.6667, 0.6667, 0.1215], ["N", 0.8333, 1.0, 0.1215], ["N", 0.6667, 0.1667, 0.1215], ["N", 0.8333, 0.5, 0.1215], ["N", 0.0, 0.8333, 0.1215], ["N", 1.0, 0.3333, 0.1215], ["Ga", 0.1667, 0.6667, 0.1623], ["Ga", 0.3333, 1.0, 0.1623], ["Ga", 0.1667, 0.1667, 0.1623], ["Ga", 0.3333, 0.5, 0.1623], ["Ga", 0.5, 0.8333, 0.1623], ["Ga", 0.5, 0.3333, 0.1623], ["Ga", 0.6667, 0.6667, 0.1623], ["Ga", 0.8333, 1.0, 0.1623], ["Ga", 0.6667, 0.1667, 0.1623], ["Ga", 0.8333, 0.5, 0.1623], ["Ga", 0.0, 0.8333, 0.1623], ["Ga", 1.0, 0.3333, 0.1623], ["N", 0.0, 0.5, 0.1756], ["N", 0.1667, 0.8333, 0.1756], ["N", 0.0, 0.0, 0.1756], ["N", 0.1667, 0.3333, 0.1756], ["N", 0.3333, 0.6667, 0.1756], ["N", 0.3333, 0.1667, 0.1756], ["N", 0.5, 0.5, 0.1756], ["N", 0.6667, 0.8333, 0.1756], ["N", 0.5, 0.0, 0.1756], ["N", 0.6667, 0.3333, 0.1756], ["N", 0.8333, 0.6667, 0.1756], ["N", 0.8333, 0.1667, 0.1756], ["Ga", 0.0, 0.5, 0.2164], ["Ga", 0.1667, 0.8333, 0.2164], ["Ga", 0.0, 0.0, 0.2164], ["Ga", 0.1667, 0.3333, 0.2164], ["Ga", 0.3333, 0.6667, 0.2164], ["Ga", 0.3333, 0.1667, 0.2164], ["Ga", 0.5, 0.5, 0.2164], ["Ga", 0.6667, 0.8333, 0.2164], ["Ga", 0.5, 0.0, 0.2164], ["Ga", 0.6667, 0.3333, 0.2164], ["Ga", 0.8333, 0.6667, 0.2164], ["Ga", 0.8333, 0.1667, 0.2164], ["N", 0.1667, 0.6667, 0.2297], ["N", 0.3333, 1.0, 0.2297], ["N", 0.1667, 0.1667, 0.2297], ["N", 0.3333, 0.5, 0.2297], ["N", 0.5, 0.8333, 0.2297], ["N", 0.5, 0.3333, 0.2297], ["N", 0.6667, 0.6667, 0.2297], ["N", 0.8333, 1.0, 0.2297], ["N", 0.6667, 0.1667, 0.2297], ["N", 0.8333, 0.5, 0.2297], ["N", 0.0, 0.8333, 0.2297], ["N", 1.0, 0.3333, 0.2297], ["H", 0.3333, 1.0, 0.2509], ["H", 0.1667, 0.1667, 0.2509], ["H", 0.3333, 0.5, 0.2509], ["H", 0.5, 0.8333, 0.2509], ["H", 0.6667, 0.6667, 0.2509], ["H", 0.6667, 0.1667, 0.2509], ["H", 0.8333, 0.5, 0.2509], ["H", 0.0, 0.8333, 0.2509], ["H", 1.0, 0.3333, 0.2509], ["O", 0.8879, 0.8005, 0.9009], ["O", 0.934, 0.4614, 0.7212], ["O", 0.2847, 0.0313, 0.8123], ["O", 0.1307, 0.5036, 0.6825], ["O", 0.111, 0.3484, 0.8557], ["N", 0.4766, 0.7958, 0.6715], ["Mg", 0.4588, 0.4711, 0.6725], ["Mg", 0.2805, 0.9136, 0.7268], ["Mg", 0.5779, 0.9768, 0.7526], ["O", 0.652, 0.1409, 0.9174], ["O", 0.2885, 0.3125, 0.7712], ["O", 0.0777, 0.7985, 0.7152], ["N", 0.9239, 0.588, 0.6757], ["Mg", 0.4405, 0.3978, 0.7407], ["N", 0.9709, 0.4584, 0.8339], ["Si", 0.0387, 0.696, 0.9495], ["O", 0.3359, 0.6582, 0.6233], ["Mg", 0.5793, 0.9255, 0.9129], ["O", 0.3681, 0.6779, 0.9644], ["Mg", 0.2492, 0.5963, 0.8367], ["O", 0.4322, 0.0499, 0.7577], ["N", 0.4921, 0.6875, 0.9148], ["Mg", 0.7172, 0.4425, 0.6983], ["O", 0.3678, 0.4703, 0.7074], ["O", 0.8382, 0.9111, 0.8539], ["Mg", 0.3578, 0.2311, 0.8006], ["N", 0.3156, 0.5636, 0.7658], ["O", 0.8844, 0.6152, 0.8661], ["Si", 0.3472, 0.9562, 0.9418], ["O", 0.0176, 0.2283, 0.9225], ["Si", 0.4565, 0.1932, 0.6973], ["O", 0.8003, 0.1488, 0.9616], ["N", 0.5217, 0.4763, 0.6251], ["O", 0.0735, 0.3357, 0.7477], ["Si", 0.3375, 0.2005, 0.909], ["N", 0.6846, 0.3738, 0.8418], ["Mg", 0.934, 0.6248, 0.6357], ["O", 0.852, 0.7804, 0.7606], ["Mg", 0.0224, 0.1787, 0.6398], ["O", 0.5064, 0.5327, 0.9587], ["Si", 0.5366, 0.3292, 0.6361], ["N", 0.8519, 0.3136, 0.6725], ["Mg", 0.7449, 0.8427, 0.685], ["Si", 0.5627, 0.2133, 0.7553], ["Mg", 0.7098, 0.4597, 0.7985], ["O", 0.6031, 0.5513, 0.8632], ["Si", 0.4501, 0.507, 0.8485], ["O", 0.4062, 0.1902, 0.621], ["O", 0.3658, 0.4875, 0.8777], ["Si", 0.1767, 0.3382, 0.9337], ["Si", 0.1312, 0.9474, 0.828], ["Mg", 0.1544, 0.3707, 0.7077], ["N", 0.4777, 0.9459, 0.6242], ["Si", 0.5388, 0.9488, 0.6892], ["N", 0.9927, 0.0029, 0.6234], ["N", 0.4974, 0.3009, 0.8925], ["N", 0.7163, 0.0241, 0.6908], ["Mg", 0.8289, 0.8348, 0.9388], ["O", 0.8433, 0.1901, 0.6238], ["Si", 0.3023, 0.7005, 0.7749], ["Mg", 0.5377, 0.5033, 0.9108], ["Mg", 0.0629, 0.4459, 0.8861], ["O", 0.7806, 0.98, 0.9196], ["N", 0.2479, 0.6485, 0.8761], ["Mg", 0.3339, 0.925, 0.7892], ["O", 0.7268, 0.6592, 0.8083], ["O", 0.4791, 0.062, 0.6827], ["Mg", 0.0204, 0.9633, 0.8775], ["O", 0.1404, 0.8866, 0.859], ["Si", 0.845, 0.4465, 0.856], ["Si", 0.0105, 0.3284, 0.829], ["Mg", 0.1644, 0.5065, 0.6408], ["N", 0.9644, 0.017, 0.9594], ["Mg", 0.5126, 0.644, 0.7874], ["Mg", 0.9683, 0.6432, 0.7437], ["Si", 0.0508, 0.9197, 0.6431], ["O", 0.6993, 0.1894, 0.7571], ["N", 0.0853, 0.0739, 0.8335], ["N", 0.6878, 0.3353, 0.6252], ["Mg", 0.7788, 0.7114, 0.8488], ["O", 0.2056, 0.478, 0.9165], ["O", 0.2323, 0.7007, 0.8059], ["Si", 0.6467, 0.6451, 0.6338], ["Si", 0.9146, 0.0244, 0.8288], ["Mg", 0.0259, 0.6273, 0.8061], ["Si", 0.6514, 0.1492, 0.9505], ["Si", 0.8342, 0.3276, 0.6359], ["Si", 0.9734, 0.4774, 0.688], ["O", 0.7367, 0.5343, 0.9139], ["Mg", 0.1137, 0.0463, 0.6917], ["O", 0.3711, 0.8957, 0.9128], ["O", 0.2019, 0.0181, 0.6582], ["N", 0.0196, 0.1838, 0.6852], ["O", 0.6497, 0.8005, 0.9619], ["O", 0.8922, 0.1621, 0.827], ["Si", 0.8654, 0.7976, 0.7942], ["O", 0.462, 0.8838, 0.7197], ["Si", 0.3366, 0.5996, 0.8967], ["N", 0.7976, 0.6353, 0.7164], ["O", 0.3413, 0.0999, 0.9335], ["O", 0.7958, 0.6743, 0.6206], ["N", 0.514, 0.3199, 0.6717], ["Si", 0.1961, 0.3919, 0.7713], ["O", 0.0282, 0.6802, 0.9147], ["O", 0.5907, 0.5716, 0.7578], ["Mg", 0.8971, 0.3529, 0.7553], ["O", 0.6082, 0.7691, 0.6219], ["O", 0.5456, 0.2997, 0.7812], ["Si", 0.4714, 0.8016, 0.6365], ["N", 0.4987, 0.0107, 0.9619], ["O", 0.1163, 0.3759, 0.8018], ["O", 0.0163, 0.5507, 0.962], ["N", 0.9789, 0.4767, 0.624], ["Si", 0.8618, 0.1698, 0.6844], ["O", 0.8483, 0.9356, 0.7998], ["O", 0.6758, 0.3022, 0.9599], ["O", 0.4679, 0.828, 0.7799], ["O", 0.8628, 0.3914, 0.8865], ["Si", 0.5473, 0.3608, 0.859], ["O", 0.1716, 0.3589, 0.9657], ["Si", 0.4969, 0.674, 0.9501], ["Mg", 0.3694, 0.0227, 0.6442], ["O", 0.3096, 0.3167, 0.9258], ["O", 0.2974, 0.1039, 0.7098], ["Mg", 0.4472, 0.6846, 0.7114], ["O", 0.2216, 0.7677, 0.7576], ["N", 0.5582, 0.291, 0.7248], ["N", 0.9422, 0.8553, 0.6734], ["O", 0.6362, 0.6521, 0.667], ["O", 0.0903, 0.8108, 0.6242], ["Si", 0.9396, 0.7279, 0.6941], ["Mg", 0.6919, 0.3337, 0.9103], ["Mg", 0.2114, 0.2425, 0.8568], ["N", 0.4101, 0.3433, 0.8381], ["N", 0.1931, 0.8415, 0.9592], ["N", 0.0093, 0.8075, 0.8087], ["O", 0.4324, 0.605, 0.8265], ["Mg", 0.2172, 0.805, 0.8853], ["O", 0.9008, 0.7101, 0.96], ["O", 0.1688, 0.3479, 0.624], ["Si", 0.719, 0.689, 0.7388], ["Si", 0.8792, 0.6508, 0.8997], ["Si", 0.8956, 0.0933, 0.9404], ["O", 0.8907, 0.5138, 0.7767], ["O", 0.2021, 0.1269, 0.8891], ["O", 0.6537, 0.7763, 0.7236]]}, "definitions": "The barrier for holes is the channel's valence edge less the insulator's, and that for electrons is the insulator's conduction edge less the channel's. By our own rule, the glass's valence edge passes over one filled level for every 20 anions, which in oxides usually puts it 0.2 to 0.7 eV under the highest, and with nitrogen can put it further. Its conduction edge passes over up to as many empty levels that are spread over fewer than ten atoms.", "run_times": ["r²SCAN and HSE06 on the channel's crystal (4 atoms): 11 s on 16 vCPUs (Intel Xeon).", "melt, quench and vibrations of the glass with PET-MAD, 6 runs (129 atoms): 1,989 to 4,084 s each on 4 vCPUs (AMD EPYC).", "r²SCAN relaxation of the glass in the DFT code, 6 runs (129 atoms): 101 to 520 s each on 16 vCPUs (AMD EPYC, Intel Xeon).", "levels of the glass in the DFT code, once with HSE06 and twice with dielectric-dependent PBE0, 6 runs (129 atoms): 189 to 385 s each on 16 vCPUs (AMD EPYC, Intel Xeon).", "melt and quench of the insulator on the channel with PET-MAD, 10 runs (314 atoms): 998 to 2,123 s each on 16 vCPUs (AMD EPYC, Intel Xeon).", "r²SCAN relaxation of the stack in the DFT code, 10 runs (404 atoms): 343 to 2,618 s each on 16 vCPUs (AMD EPYC, Intel Xeon)."]}